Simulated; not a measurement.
{"formula": "Na2PdSe2", "space_group": "Cmc2_1", "property": "orbital make-up of the electronic states", "method": {"name": "r²SCAN, with Löwdin's projections of the states", "program": "our DFT code", "known_error": "In our tests on 61 crystals, our DFT code and VASP agreed within 0.05 eV on a centre and 1 point on a share nine times in ten, but another choice of orbitals often changes a share by 10 to 60% of itself, and typically moves a centre by 0.1 eV, or by 0.3 for an early metal's d and 0.7 for a metal's p."}, "notes": ["Our DFT code projects the states on free atoms' orbitals, made orthogonal by Löwdin's method, and our own script averages over energy, so counts and shares are approximate.", "A shell's centre is the mean energy of the middle 80% of its filled states, over all its element's atoms, and its marks are the means around their 10% and 90% points. Its count includes its share of the bonds, so a formally empty shell has one too.", "Energies are from the valence-band top, and states are counted down to −12 eV, or −17 for Se 4p. A shell may have gaps between its marks, so its centre is a mean and needn't be a level. Weight in a distant band can pull a mark far out, and the centre too.", "The shares of the highest filled and the lowest empty state are means over any states that are degenerate with them. Those within 0.3 eV can differ, since a flatter band nearby can outweigh that state.", "The rest of the states lies in shells that aren't named, such as most elements' outer s, or in no orbital, as between the atoms. Most metals' empty p shells aren't projected on, so their neighbours' counts and shares take in part of that weight.", "These states are calculated without spin–orbit coupling, which would split Se 4p."], "values": {"filled_shells": {"Pd 4d": {"electrons_per_atom": 9.0, "centre_eV": -2.45, "lower_mark_eV": -4.3, "upper_mark_eV": -0.9}, "Se 4p": {"electrons_per_atom": 4.8, "centre_eV": -2.36, "lower_mark_eV": -4.5, "upper_mark_eV": -0.6}}, "shares_within_0.3_eV_of_the_valence_band_top_percent": {"Se 4p": 63, "Pd 4d": 34, "the rest": 3}, "shares_within_0.3_eV_of_the_conduction_band_bottom_percent": {"Se 4p": 48, "Pd 4d": 34, "the rest": 18}, "shares_of_the_highest_filled_state_percent": {"Se 4p": 72, "Pd 4d": 27, "the rest": 1}, "shares_of_the_lowest_empty_state_percent": {"Se 4p": 43, "Pd 4d": 35, "the rest": 21}}, "structure": {"cell": {"a": 3.711, "b": 10.707, "c": 11.319}, "sites": [["Na", "4a", 0, 0.0634, 0], ["Na", "4a", 0, 0.3242, 0.2205], ["Pd", "4a", 0, 0.3648, 0.8788], ["Se", "4a", 0, 0.0468, 0.2592], ["Se", "4a", 0, 0.2225, 0.4998]], "relaxed_in": "r²SCAN", "starting_structure": "a calculated one from the Materials Project"}, "ground_state": {"method": "r²SCAN", "program": "our DFT code", "energy_above_hull_meV_per_atom": 0, "magnetic_order": "none"}, "notes_on_the_results": {"notes": ["The remaining notes are on the crystal's structure and ground state.", "An estimate puts this formula's other structure higher. It rests on a stored DFT result in our DFT code's r²SCAN+rVV10, shifted by a fit to the scale of our DFT code's r²SCAN. Only the shift depends on a structure that a learned potential relaxed.", "At its size, the gap in r²SCAN is typically 20 to 40% too narrow, by our tests, and can be under half the real one."]}, "run_times": {"this_property": ["Our DFT code, r²SCAN single point with density of states (10 atoms, 147 k-points, 1,280-point k-mesh for the density of states): 30 s on 16 vCPUs (AMD EPYC)."]}}